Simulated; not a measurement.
{"formula": "BaV6O11", "space_group": "P6_3/mmc", "property": "relaxed structure and ground state", "method": {"name": "r²SCAN", "program": "dft", "in_general": "The crystal is relaxed with density functional theory in a plane-wave PAW code, using r²SCAN, a meta-GGA functional, with spin. DFT starts from a learned potential's guess (PET-MAD or PET-OMat) where that lies near the starting structure, and from the starting structure too where the guess goes far. A few collinear magnetic orders are tried wherever a moment survives, and the relaxation keeps the starting symmetry unless such an order lowers it. All this is at 0 K, for perfectly ordered crystals, without zero-point energy, spin–orbit coupling, a Hubbard U or long-range dispersion forces.", "caveats": ["The ground state's runs didn't search the filling of the open d or f shell, so a state of lower energy, perhaps with a gap, may have been missed."]}, "caution": "Some of these results are doubtful; see the notes after them.", "structure": {"cell": {"a": 5.802, "c": 13.227}, "sites": [["Ba", "2c", "1/3", "2/3", 0.25], ["V", "2d", "1/3", "2/3", 0.75], ["V", "4e", 0, 0, 0.1471], ["V", "6g", 0.5, 0, 0], ["O", "4f", "1/3", "2/3", 0.5856], ["O", "6h", 0.8502, 0.7004, 0.25], ["O", "12k", 0.1705, 0.341, 0.0789]], "relaxed_in": "r²SCAN", "starting_structure": "a calculated one from the Materials Project", "before_relaxation": {"space_group": "P6_3/mmc", "cell": {"a": 5.818, "c": 13.258}, "sites": [["Ba", "2c", "1/3", "2/3", 0.25], ["V", "2d", "1/3", "2/3", 0.75], ["V", "4e", 0, 0, 0.1467], ["V", "6g", 0.5, 0, 0], ["O", "4f", "1/3", "2/3", 0.5859], ["O", "6h", 0.8505, 0.701, 0.25], ["O", "12k", 0.1703, 0.3406, 0.0788]]}}, "values": {"volume_Å3_per_atom": 10.71, "density_g_per_cm3": 5.33, "formation_energy_eV_per_atom": -2.78, "cohesive_energy_eV_per_atom": 6.19, "band_gap_eV": 0.0, "magnetic_order": "ferromagnetic", "net_spin_moment_μB_per_formula_unit": 10.0, "largest_atomic_spin_moment_μB": 1.37}, "notes_on_the_results": {"notes": ["Relaxed BaV₆O₁₁: space group P6_3/mmc, 36 atoms in the primitive cell, 10.71 Å³ per atom, 5.33 g/cm³", "Neighbours: Ba has 12 O (6 at 2.79 and 6 at 2.91 Å) [BaO₁₂ anticuboctahedron]. V1 has 5 O (3 at 1.84 and 2 at 2.17 Å) [VO₅ trigonal bipyramid]. V2 and V3 have 6 O at 1.94 to 2.03 Å [VO₆ octahedron, angles 80 to 100°]. O1 has 4 V (3 at 2.02 and 1 at 2.17 Å). O2 has 3 V (1 at 1.84 and 2 at 2.03 Å) and 2 Ba at 2.91 Å. O3 has 3 V (1 at 1.94 and 2 at 1.96 Å) and 1 Ba at 2.79 Å. The shortest V–V distance is 2.72 Å and Ba–V 3.35 Å.", "Formation energy: −2.780 eV per atom, from bcc Ba (space group Im-3m), bcc V (space group Im-3m) and O₂ molecules.", "Magnetism: ferromagnetic, with a net moment of 10.00 μB per formula unit (μ₀M = 0.604 T). The moments within atomic spheres, whose radii are about 0.4 of each atom's shortest bond and so grow with it, are V1 1.37, V2 1.35, V3 1.26, O3 −0.05 μB.", "This is the lowest state found from 12 collinear starts. On the structure relaxed from parallel spins, rougher runs with fewer k-points give the states these energies in meV per V, by the share of pairs that are opposed: parallel, 0; all of V2–V2 at 2.72 Å, none of V3–V3 at 2.90 Å and half of V1–V2 at 3.62 Å, +30; none of V2–V2 at 2.72 Å, 2/3 of V3–V3 at 2.90 Å and none of V1–V2 at 3.62 Å, +34. With each relaxed and with the full k-points, the best other state lies 21 meV per V higher. The list leaves out further states, from +41 up.", "The V ions lie on a symmetry axis with their d level partly filled, and no run started from a Jahn–Teller distortion that alternates from ion to ion. So r²SCAN could have missed a gap that needs such a distortion, or an order of the orbitals or charges.", "Band gap (r²SCAN): none, so it is a metal. The density of states at the Fermi level, averaged over about 0.1 eV, is 0.37 per eV per atom. Its spin polarisation is 100%, in favour of the majority spin. It is a half-metal: the minority spin has a gap of 3.45 eV, with the Fermi level 2.71 eV above the gap's lower edge."]}, "run_times": {"this_calculation": ["The learned potential PET-OMat, first guess at the structure, which DFT may not use (36 atoms): 14 s on 4 vCPUs (Intel Xeon).", "r²SCAN single point, 2 runs (36 atoms): 17 s (75 k-points, light settings) and 28 s (32 k-points, spin-polarised) on 4 vCPUs.", "r²SCAN single point, 12 runs (spin-polarised): from 8 s (36 atoms, 75 k-points, light settings) to 3.6 min (36 atoms, 324 k-points) on 16 vCPUs, summing to 13 min.", "r²SCAN relaxation, 2 runs (36 atoms, 147 k-points, spin-polarised): 32 s (6 steps) and 82 s (8 steps) on 16 vCPUs (AMD EPYC).", "r²SCAN single point, 3 runs (spin-polarised, light settings): from 92 s (36 atoms, 75 k-points) to 13 min (72 atoms, 50 k-points) on 16 vCPUs, summing to 21 min.", "r²SCAN single point with band energies, 2 runs (36 atoms, 324 k-points, spin-polarised): 36 s (bands at 3 k-points) and 58 s (bands at 71 k-points) on 16 vCPUs (AMD EPYC).", "Together these used 10 vCPU-hours."]}}